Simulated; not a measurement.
{"formula": "HfZr3Sb4", "space_group": "R3", "property": "optical response and colour of a metal", "method": {"name": "r²SCAN", "program": "dft", "known_error": "In our tests on 21 metals, its reflectance near 633 nm missed the measured one by 4 percentage points in the median, but by 19 to 28 in copper, TiN and AuAl₂, and in an earlier test by 38 in VN."}, "notes": ["The spectrum is that of independent particles, without local fields or spin–orbit coupling. The free electrons' damping isn't calculated, but taken as 0.1 eV. The transitions between bands are smeared by 0.1 eV, and their lifetimes, which would smooth peaks and dips, are left out.", "A reflectance is a flat surface's at normal incidence, and the colour is that of its mirror reflection in daylight. They and ε are means over polarisations. The film is free-standing and has that mean ε, and the sunlight is AM1.5G. The sphere is far smaller than the wavelength, and a value for a range is a mean over photon energy. The dip is the lowest clear local minimum from 390 to 750 nm, and its place is only rough.", "The lowest plasmon is taken as the first energy at which ε₁ rises through zero with an ε₂ under 2, or under 5 if that zero is sharp. The strongest peak of energy loss can lie far higher. Over 8 eV ε₁ often grazes zero, so the plasmon can be many eV wide, and another zero could have counted. Its energy hasn't been tested against measurement."], "values": {"unscreened_plasma_energy_of_free_electrons_eV": 3.8, "polarisation_of_plasmon_and_onset": "none, as they are those of the mean ε", "lowest_plasmon_eV": 17.45, "interband_onset_eV": null, "reflectance_percent": {"450 nm": 44, "550 nm": 46, "633 nm": 47, "650 nm": 48}, "permittivity_at_633_nm": {"ε1": 7.3, "ε2": 18}, "dip_in_reflectance": {"wavelength_nm": 410, "reflectance_percent": 42}, "interband_ε2": {"0.5 eV": 22, "0.75 eV": 15, "1 eV": 17, "1.25 eV": 19, "1.5 eV": 19, "2 eV": 17, "3 eV": 14, "5 eV": 13}, "colour_CIELAB": {"L*": 74, "a*": -1, "b*": 2, "C*": 2}, "sunlight_absorbed_by_an_opaque_piece_percent": 51, "daylight_through_a_10_nm_film_percent": 25, "width_of_hyperbolic_range_eV": 0.0, "absorption_of_a_small_sphere_in_water_um2_per_um3": {"400 to 700 nm": 12, "700 to 1350 nm": 5.3}, "mean_interband_ε2_from_800_to_2500_nm": 18}, "structure": {"cell": {"a": 8.004, "c": 9.794}, "sites": [["Hf", "3a", 0, 0, 0], ["Zr", "9b", 0.0248, 0.7619, 0.4748], ["Sb", "3a", 0, 0, 0.6992], ["Sb", "9b", 0.1044, 0.3946, 0.9085]], "relaxed_in": "r²SCAN", "starting_structure": "a guess, made by putting other elements into another crystal's structure, and relaxing or resizing it with learned potentials"}, "ground_state": {"method": "r²SCAN", "program": "dft", "energy_above_hull_meV_per_atom": 16, "magnetic_order": "none"}, "notes_on_the_results": {"notes": ["The mean ε₁ first rises through zero at 0.83 eV, but with an ε₂ of 17 that is too damped to count as a plasmon. The lowest zero that is sharp, or has little loss, is the plasmon at 17.45 eV.", "Up to 8 eV, the mean ε₂ of the transitions between bands has local peaks of 19 at 1.4 eV and 17 at 4.0 eV. It is already over 1 at 0.3 eV, the lowest energy that is looked at, so no onset is given. A clear window, in which it stays under 1 just above the plasmon, is looked for only where the plasmon lies under 5 eV.", "Between 0.5 and 5 eV, a small sphere of it in water absorbs with its most prominent peak at 4.42 eV, where its cross-section for each volume is 36 μm² per μm³ and ε is 0.13 + 12i. The sphere's plasmon needs ε₁ near −3.5 and a small ε₂.", "From 4.95 eV to 5.11 eV, ε₁ is negative for one polarisation and positive for another. But to count as hyperbolic it has to be larger in size than ε₂ in both, and no such range is 0.05 eV wide. Within that stretch it comes nearest at 5.08 eV, where ε is −0.32 + 14i across c and 0.30 + 14i along c."]}, "run_times": {"this_property": ["r²SCAN single point with independent-particle optics (8 atoms, 432 k-points, 72 empty bands): 52 min on 4 vCPUs (AMD EPYC)."]}}